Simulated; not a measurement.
{"formula": "HgBeS2", "space_group": "Pna2_1", "property": "point defect", "of": {"defect": "interstitial H"}, "method": {"name": "HSE06 supercell at one k-point, with the atoms held where r²SCAN left them after a search in PBEsol, and corrected for its size", "program": "VASP 6.6.1, with our DFT code for the band gap and the permittivities, and pydefect 0.10.1 for the correction", "known_error": "Hydrogen's levels were 0.09 eV from measured ones on average in eight semiconductors."}, "notes": ["Charges from +1 to −1 were calculated, in a supercell of 64 atoms whose images lie 11.8 Å apart. There, at one mean-value k-point, away from Γ, VASP relaxed twelve defect structures with PBEsol, and then, with r²SCAN, the best at each charge that the defect held. A relaxation stops, often at its first step in the second functional, once it is predicted to gain under 4 meV more in the first or 8 meV in the second, and that gain is counted. One that runs out of steps may have up to 50 meV left. The size correction (after Kumagai and Oba) uses a static permittivity of 12.7 to 13.5 by axis.", "VASP then ran HSE06 on four of the defect's structures and on the perfect cell, with the atoms held. Those are the states that were stable in r²SCAN or might become so, and the hybrid hasn't tested any other charge. The valence-band top is the perfect cell's highest level, moved by r²SCAN's step from its k-point to the true top, and the gap of 2.6 eV is HSE06's by our DFT code. These values leave out spin–orbit coupling, which hardly changes the ground state's gap.", "Only its likeliest places were calculated, so a lower one may have been missed. Only the nearest neighbours are listed, so longer bonds may be left out.", "The remaining notes are on the crystal's structure and ground state.", "The gap in r²SCAN is typically 20 to 30% too narrow, by our tests."], "caution": "Some of these results are doubtful; see the notes after them.", "values": {"host_band_gap_eV": 2.58, "stable_charges": null, "transition_levels": [{"charges": "+1/-1", "above_valence_band_eV": null, "below_conduction_band_eV": null}]}, "structure": {"cell": {"a": 6.446, "b": 7.65, "c": 6.249}, "sites": [["Hg", "4a", 0.0867, 0.1249, 0], ["Be", "4a", 0.0701, 0.6254, 0.0065], ["S", "4a", 0.0507, 0.5936, 0.6683], ["S", "4a", 0.1122, 0.1553, 0.5956]], "relaxed_in": "r²SCAN", "starting_structure": "a calculated one from the Alexandria database"}, "ground_state": {"method": "r²SCAN", "program": "our DFT code", "energy_above_hull_meV_per_atom": 44, "magnetic_order": "none"}, "notes_on_the_results": {"notes": ["As the Fermi level rises through the gap, the defect's charge seems to go from +1 to −1. (+1/−1) isn't settled: at a charge of 0, the study in r²SCAN, with self-interaction taken out, traps its electron, and the hybrid binds it less than that study does, and by under 0.6 eV if at all, on a structure from that study. Whatever that state's energy, the charges +1 and −1 cross 2.27 eV above the valence-band top and 0.30 eV below the conduction-band bottom, so the donor level is at least that deep. The charge of −1 may not be stable at all, since the state at a charge of 0 may lie lower.", "Counting from the valence-band top, the study from r²SCAN's energies, in the same gap, has (+1/−1) at 2.19 eV.", "At a charge of +1, it has 1 S at 1.36 Å, and one Hg atom has moved 0.8 Å away from it. At a charge of −1, it has 1 Hg at 1.69 Å.", "These further numbers aren't settled. A state at a charge of 0 isn't counted, since a carrier is bound less than in r²SCAN with its self-interaction taken out. If it is counted, then by HSE06's own states, at +1, 0 and −1, the metastable (+1/0) lies 0.03 eV below the conduction-band bottom.", "HSE06 often makes so wide a gap too narrow, by a few tenths of an eV or, in the widest, by over 2 eV, so levels may lie further from one edge or both than is given, and one just inside the true gap may be missed."]}, "run_times": {"this_property": ["Our DFT code, r²SCAN single point (16 atoms, 36 k-points): 13 s on 4 vCPUs (AMD EPYC).", "Our DFT code, HSE06 single point (16 atoms, 36 k-points): 59 s on 16 vCPUs (AMD EPYC).", "Our DFT code, r²SCAN single point with band energies (16 atoms, 64 k-points, bands at 4 k-points): 16 s on 4 vCPUs (AMD EPYC).", "Our DFT code, r²SCAN DFPT Γ-point phonons, permittivity and Born charges with their ground state (16 atoms, 54 k-points, further k-points of its own for the field's response): 54 s on 16 vCPUs (AMD EPYC).", "pydefect, finite-size charge corrections, 18 runs: 2 to 3 s each on 4 vCPUs (AMD EPYC), summing to 39 s.", "Its runs, timed or not, include those on the perfect crystal, and the semilocal search for the defect's structures."]}}